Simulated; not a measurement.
{"material": "amorphous Si₀.₇Zr₀.₃O₁.₄₅N₀.₃₆ on InP", "family": "amorphous insulators on silicon, germanium and other cubic channels", "design": {"channel": "InP", "host": "Si", "guest": "Zr", "share": 0.3, "nitrogen": 0.2}, "what": "one cell of amorphous Si₀.₇Zr₀.₃O₁.₄₅N₀.₃₆", "formula": "Zr12N14O59Si28", "method": "Quenched from the melt with the learned potential PET-MAD, which also gave the vibrations, and relaxed with its cell in r²SCAN (our DFT code). The gap with vibrations is from one snapshot, so its difference from the gap at rest is noisy. A gap is at Γ. It passes over one filled level for every 20 anions, and up to as many empty ones that are spread over fewer than ten atoms. The optical permittivity is from r²SCAN in VASP.", "check_against_measurements": {"summary": "This method failed its check, against internal photoemission from one group on 12 channels and photoemission from seven groups on silicon. Between channels, a change in the insulator's conduction edge over the channel's valence edge was 0.68 eV off (root mean square), where 0.5 was allowed and predicting no change gives 0.70. A change of insulator was 0.69 eV off for electrons, against 0.64, and 0.87 for holes, against 0.92. Without silica, both were about twice as far off as predicting no change. Against internal photoemission, the conduction edges of insulators other than silica lay 0.5 eV too low on silicon, on average, and 0.5 eV too high on germanium. Barriers for holes were 0.7 eV too high on average, and Al₂O₃'s and HfO₂'s on silicon 0.9 to 2.3 eV too high. Nine of the alloy channels weren't compared, SiGe among them. The channel's gap, which the barrier for electrons subtracts, is unchecked, as are the density, the permittivity and the bonds.", "properties": {}}, "caveats": ["By our own rule, a cell is partly crystallised if its cations' strongest Bragg peak is over half a perfect crystal's. Glassy ones have 0.15 to 0.4 of it, and some lie between.", "The hybrid's gaps of these glasses can miss those of real films by about 2 eV either way. Silica's is 9.9 eV against a measured 8.9 (Afanas'ev and Stesmans, 2000)."], "quench_ps": 13.8, "partly_crystallised": false, "density_g_cm3": 3.154, "optical_permittivity_zz": 3.056, "gap_ev": {"r2scan": 3.6, "hse06": 4.587, "dielectric_dependent_pbe0": 6.072, "dielectric_dependent_pbe0_with_vibrations": 5.814}, "cations": {"Si": {"anions_around": 3.964, "median_bond_angstrom": 1.648}, "Zr": {"anions_around": 6.083, "median_bond_angstrom": 2.141}}, "largest_force_left_ev_angstrom": 0.049, "structure_from_learned_potential": {"lattice_angstrom": [[11.715, 0.0, 0.0], [0.0, 11.715, 0.0], [0.0, 0.0, 11.715]], "sites_fractional": [["O", 0.971, 0.8249, 0.8679], ["O", 0.8081, 0.1451, 0.1105], ["O", 0.4808, 0.3084, 0.4865], ["Si", 0.9315, 0.0883, 0.0811], ["Si", 0.4206, 0.9277, 0.7405], ["O", 0.3841, 0.8723, 0.3765], ["N", 0.7674, 0.8806, 0.8554], ["Si", 0.3658, 0.6166, 0.0968], ["Si", 0.2695, 0.845, 0.074], ["N", 0.2204, 0.1857, 0.9296], ["Si", 0.1596, 0.2406, 0.4931], ["O", 0.9836, 0.6513, 0.4284], ["O", 0.7642, 0.6298, 0.7985], ["Si", 0.0246, 0.1477, 0.3164], ["Si", 0.2756, 0.5738, 0.351], ["Si", 0.499, 0.3912, 0.7551], ["Zr", 0.1315, 0.9933, 0.5674], ["O", 0.184, 0.885, 0.454], ["Si", 0.6388, 0.7071, 0.5641], ["O", 0.6649, 0.1721, 0.508], ["N", 0.586, 0.2922, 0.6949], ["O", 0.1794, 0.3445, 0.133], ["Zr", 0.2399, 0.3762, 0.9719], ["Si", 0.4783, 0.7885, 0.9344], ["O", 0.3543, 0.5146, 0.4564], ["N", 0.8488, 0.2543, 0.7109], ["O", 0.144, 0.8679, 0.6901], ["Si", 0.9668, 0.1977, 0.6653], ["O", 0.9064, 0.9571, 0.05], ["O", 0.7176, 0.6416, 0.4653], ["O", 0.7439, 0.7909, 0.6004], ["N", 0.1323, 0.2455, 0.3476], ["O", 0.0427, 0.2636, 0.5649], ["O", 0.3967, 0.816, 0.8211], ["O", 0.5618, 0.6853, 0.8933], ["Zr", 0.7212, 0.2522, 0.8129], ["Si", 0.9169, 0.9935, 0.4939], ["N", 0.9635, 0.8558, 0.5277], ["O", 0.3901, 0.3186, 0.0593], ["O", 0.4148, 0.4594, 0.6724], ["N", 0.7831, 0.9715, 0.4425], ["O", 0.2245, 0.1275, 0.5384], ["Si", 0.3678, 0.3742, 0.4446], ["O", 0.9467, 0.0608, 0.6185], ["O", 0.3889, 0.9074, 0.6055], ["O", 0.1032, 0.5269, 0.5409], ["N", 0.3901, 0.7554, 0.0472], ["O", 0.843, 0.7283, 0.263], ["Zr", 0.1208, 0.7469, 0.8058], ["Si", 0.6019, 0.2912, 0.5537], ["O", 0.5379, 0.7704, 0.4992], ["O", 0.6836, 0.0913, 0.8608], ["Zr", 0.8487, 0.7693, 0.429], ["O", 0.5584, 0.9024, 0.9536], ["O", 0.0204, 0.0996, 0.1861], ["O", 0.8028, 0.3569, 0.9517], ["O", 0.4202, 0.3289, 0.8536], ["Si", 0.8935, 0.6791, 0.1423], ["Si", 0.9037, 0.3506, 0.2744], ["O", 0.0615, 0.3399, 0.9271], ["Si", 0.8686, 0.8633, 0.9585], ["N", 0.2406, 0.5609, 0.0449], ["O", 0.6865, 0.3893, 0.5049], ["Zr", 0.7084, 0.4878, 0.3767], ["N", 0.3402, 0.3478, 0.3061], ["O", 0.2162, 0.4438, 0.8064], ["O", 0.0655, 0.1704, 0.7611], ["O", 0.4716, 0.5318, 0.0731], ["O", 0.5915, 0.476, 0.8202], ["O", 0.2552, 0.3401, 0.5277], ["O", 0.0346, 0.6719, 0.1465], ["Si", 0.6689, 0.0433, 0.473], ["Si", 0.1223, 0.6429, 0.0406], ["Si", 0.4678, 0.2554, 0.9643], ["Zr", 0.1118, 0.7271, 0.5433], ["N", 0.0235, 0.0494, 0.4185], ["O", 0.5466, 0.9898, 0.4659], ["Si", 0.2551, 0.8251, 0.3421], ["Zr", 0.2467, 0.4921, 0.6568], ["O", 0.5806, 0.2861, 0.1898], ["Si", 0.0834, 0.2027, 0.8951], ["O", 0.9073, 0.2255, 0.329], ["Si", 0.3113, 0.0747, 0.9216], ["O", 0.9524, 0.3519, 0.1465], ["O", 0.9832, 0.139, 0.9649], ["O", 0.2809, 0.9627, 0.9997], ["Si", 0.0478, 0.524, 0.4125], ["Zr", 0.4678, 0.4096, 0.1972], ["O", 0.8529, 0.5512, 0.1106], ["Si", 0.6446, 0.9598, 0.856], ["O", 0.9346, 0.4487, 0.371], ["N", 0.229, 0.8453, 0.2067], ["O", 0.5596, 0.9497, 0.7411], ["O", 0.1671, 0.7711, 0.989], ["O", 0.5877, 0.6377, 0.6689], ["O", 0.6034, 0.2754, 0.9689], ["O", 0.0385, 0.5894, 0.9408], ["Zr", 0.938, 0.4456, 0.0011], ["O", 0.2186, 0.6612, 0.6817], ["O", 0.5652, 0.4993, 0.3122], ["O", 0.843, 0.7549, 0.0392], ["Si", 0.459, 0.8828, 0.488], ["Si", 0.1986, 0.3521, 0.2672], ["Si", 0.6271, 0.6077, 0.8008], ["O", 0.9986, 0.6879, 0.6983], ["O", 0.4376, 0.1222, 0.9598], ["O", 0.769, 0.3798, 0.2529], ["Zr", 0.7209, 0.2853, 0.1009], ["O", 0.3575, 0.5956, 0.24], ["N", 0.1566, 0.4874, 0.322], ["N", 0.2263, 0.695, 0.4056], ["O", 0.3371, 0.0269, 0.7897], ["Zr", 0.849, 0.7655, 0.7403]]}, "structure_after_r2scan": {"lattice_angstrom": [[11.855, -0.111, 0.191], [-0.111, 11.754, 0.1], [0.191, 0.1, 11.418]], "sites_fractional": [["O", 0.9613, 0.8218, 0.8722], ["O", 0.8115, 0.1418, 0.1284], ["O", 0.4844, 0.3113, 0.4847], ["Si", 0.9318, 0.0865, 0.0895], ["Si", 0.427, 0.9305, 0.7348], ["O", 0.3825, 0.8773, 0.3691], ["N", 0.7655, 0.8872, 0.8531], ["Si", 0.3431, 0.6112, 0.0919], ["Si", 0.2637, 0.8419, 0.0717], ["N", 0.229, 0.1858, 0.9284], ["Si", 0.1673, 0.2373, 0.4994], ["O", 0.9854, 0.6545, 0.4287], ["O", 0.7588, 0.6427, 0.7879], ["Si", 0.0304, 0.146, 0.3235], ["Si", 0.2784, 0.5732, 0.3538], ["Si", 0.5071, 0.396, 0.7507], ["Zr", 0.1304, 0.9931, 0.5737], ["O", 0.1793, 0.8808, 0.4572], ["Si", 0.6302, 0.7103, 0.5619], ["O", 0.6666, 0.1793, 0.4967], ["N", 0.5981, 0.3041, 0.6863], ["O", 0.1947, 0.3407, 0.1357], ["Zr", 0.2611, 0.3821, 0.9781], ["Si", 0.4773, 0.7877, 0.9345], ["O", 0.3579, 0.5149, 0.4593], ["N", 0.8562, 0.2577, 0.7125], ["O", 0.1348, 0.864, 0.6933], ["Si", 0.9707, 0.1932, 0.6731], ["O", 0.9024, 0.9586, 0.0509], ["O", 0.7102, 0.6377, 0.4709], ["O", 0.7357, 0.7948, 0.5938], ["N", 0.1409, 0.2406, 0.3518], ["O", 0.049, 0.2581, 0.5692], ["O", 0.4068, 0.8157, 0.8151], ["O", 0.5621, 0.6841, 0.9054], ["Zr", 0.7247, 0.2571, 0.811], ["Si", 0.9151, 0.9909, 0.5046], ["N", 0.9498, 0.8507, 0.5421], ["O", 0.3974, 0.2935, 0.0672], ["O", 0.4218, 0.4621, 0.669], ["N", 0.7872, 0.9766, 0.4433], ["O", 0.2297, 0.124, 0.5436], ["Si", 0.3724, 0.3747, 0.45], ["O", 0.9439, 0.0568, 0.6313], ["O", 0.3984, 0.9104, 0.5981], ["O", 0.1021, 0.5299, 0.5472], ["N", 0.3791, 0.749, 0.0424], ["O", 0.8146, 0.6801, 0.2726], ["Zr", 0.1068, 0.7371, 0.8131], ["Si", 0.6105, 0.3026, 0.5391], ["O", 0.5393, 0.7739, 0.4853], ["O", 0.6844, 0.0953, 0.8621], ["Zr", 0.8431, 0.7637, 0.4345], ["O", 0.5563, 0.9018, 0.9552], ["O", 0.0213, 0.0928, 0.1935], ["O", 0.8103, 0.3456, 0.9586], ["O", 0.4293, 0.3276, 0.8537], ["Si", 0.8712, 0.6666, 0.1393], ["Si", 0.9115, 0.351, 0.2794], ["O", 0.0773, 0.3434, 0.9276], ["Si", 0.8586, 0.8646, 0.9616], ["N", 0.2137, 0.5641, 0.0585], ["O", 0.6836, 0.4036, 0.4741], ["Zr", 0.7168, 0.5105, 0.3416], ["N", 0.3439, 0.3504, 0.31], ["O", 0.2324, 0.4529, 0.8124], ["O", 0.0678, 0.1664, 0.7678], ["O", 0.4177, 0.5049, 0.0424], ["O", 0.5936, 0.4816, 0.8206], ["O", 0.2593, 0.3388, 0.5359], ["O", 0.0093, 0.6747, 0.1509], ["Si", 0.6735, 0.0503, 0.4632], ["Si", 0.105, 0.6488, 0.0492], ["Si", 0.4733, 0.2454, 0.9613], ["Zr", 0.1084, 0.7265, 0.5484], ["N", 0.0262, 0.0455, 0.4278], ["O", 0.5537, 0.9936, 0.4455], ["Si", 0.2552, 0.824, 0.3447], ["Zr", 0.2558, 0.5002, 0.6564], ["O", 0.58, 0.2844, 0.2025], ["Si", 0.0936, 0.2059, 0.9011], ["O", 0.9183, 0.2267, 0.337], ["Si", 0.3136, 0.073, 0.9155], ["O", 0.9751, 0.3671, 0.1537], ["O", 0.9887, 0.148, 0.976], ["O", 0.2815, 0.96, 0.9964], ["Si", 0.0483, 0.5256, 0.4167], ["Zr", 0.4658, 0.4052, 0.1892], ["O", 0.8395, 0.5427, 0.0924], ["Si", 0.644, 0.9641, 0.855], ["O", 0.9375, 0.4502, 0.3757], ["N", 0.2217, 0.8397, 0.2083], ["O", 0.5634, 0.9597, 0.7368], ["O", 0.1572, 0.7741, 0.9926], ["O", 0.5723, 0.6519, 0.6754], ["O", 0.6055, 0.2731, 0.9724], ["O", 0.0319, 0.5981, 0.9388], ["Zr", 0.9455, 0.4381, 0.9973], ["O", 0.2137, 0.6636, 0.6865], ["O", 0.5831, 0.5137, 0.2605], ["O", 0.8219, 0.7611, 0.0523], ["Si", 0.4647, 0.8875, 0.4748], ["Si", 0.2038, 0.3524, 0.2729], ["Si", 0.6249, 0.6153, 0.8023], ["O", 0.9912, 0.6829, 0.7013], ["O", 0.443, 0.1137, 0.946], ["O", 0.7798, 0.3718, 0.2502], ["Zr", 0.7178, 0.275, 0.1086], ["O", 0.3616, 0.59, 0.2363], ["N", 0.161, 0.486, 0.328], ["N", 0.2326, 0.6931, 0.4111], ["O", 0.3374, 0.024, 0.7809], ["Zr", 0.8501, 0.7792, 0.7301]]}, "run_times": ["r²SCAN and HSE06 on the channel's crystal in our DFT code (8 atoms): 28 s on 16 vCPUs (AMD EPYC).", "melt, quench and vibrations of the glass with PET-MAD, 6 runs (113 atoms): 938 to 1,040 s each on 4 vCPUs (Intel Xeon).", "r²SCAN relaxation of the glass in our DFT code, 6 runs (113 atoms): 189 to 367 s each on 16 vCPUs (AMD EPYC).", "levels of the glass in our DFT code, once with HSE06 and twice with dielectric-dependent PBE0, 6 runs (113 atoms): 261 to 456 s each on 16 vCPUs (AMD EPYC, Intel Xeon).", "melt and quench of the insulator on the channel with PET-MAD, 10 runs (257 atoms): 576 to 1,178 s each on 16 vCPUs (AMD EPYC, Intel Xeon).", "r²SCAN relaxation of the stack in our DFT code, 10 runs (257 atoms): 259 to 619 s each on 16 vCPUs (AMD EPYC, Intel Xeon)."]}